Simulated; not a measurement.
{"formula": "MnGa2TeO8", "space_group": "Cmmm", "property": "phonon spectrum", "method": {"name": "harmonic phonons by finite displacements in r²SCAN+U", "program": "The DFT code for the forces and phonopy 4.13 for the interpolation, with our own scripts for the force constants and sums", "known_error": "In our tests of r²SCAN on magnetic insulators, mostly with a U, the highest optical frequency at Γ, without any longitudinal shift, was typically 1% from the measured one and at worst 35% (17 crystals), and the entropy, which lacks the spins' part, up to 22% too low (4)."}, "notes": ["The force constants are from frozen waves at 8 distinct wavevectors, on a superlattice that is at least 9 Å across.", "Its magnetic state has less symmetry than its space group, as has any distortion that comes with it, which can split modes, and where it makes two kinds of one named point, the softer is listed.", "The LO–TO splitting is from Born charges and ε∞ found by perturbation theory with PBEsol+U, on the crystal as relaxed in PBEsol+U, with a U of 3.9 eV on Mn, so the longitudinal modes and the highest frequency are less sure than the rest.", "On a superlattice under 10 Å across the displacements may be off by 5% or more, since it has few of the long waves on which they rest.", "The sums over the modes are given whether or not the crystal survives to each temperature, and leave out anharmonicity, thermal expansion and the spins' part.", "An instability between the calculated wavevectors could be missed, as could a weak one to a uniform strain.", "The Debye temperature is that of a Debye spectrum with the same mean frequency, and can lie far from the usual one, which rests on the sound waves.", "The dispersion's lines are in the reciprocal axes of the conventional cell, and run from Γ up to the wave that doubles the primitive cell. A point with * is interpolated, which is least sure for the lowest branches, and can make a real mode imaginary. At ζ = 0 the longitudinal modes have their shift for that direction. On a superlattice under 10 Å across, a low mode with * can be off by half or more, as one was in our test of HfVGe. The moments make some equivalent directions unlike. Each line is only one of those, and its indices don't say which.", "Wavevectors q are in the reciprocal axes of the conventional cell.", "The values leave out spin–orbit coupling.", "The remaining notes are on the crystal's structure and ground state.", "In our tests on oxides, the gap in r²SCAN with a U missed measured ones by 0.5 eV on average, and was about as often too wide as too narrow.", "r²SCAN+U can choose the wrong magnetic order, or give one to a crystal that really has none."], "values": {"has_imaginary_modes": false, "highest_frequency_cm-1": 825, "optical_frequencies_at_gamma_cm-1": [136, 142, 172, 192, 194, 208, 254, 279, 293, 299, 311, 331, 332, 341, 412, 415, 421, 451, 462, 490, 519, 544, 560, 595, 602, 604, 631, 633, 644, 680, 719, 755, 797], "frequencies_at_zone_boundary_cm-1": {"q = (0, 0, 1/2)": [94, 115, 120, 127, 201, 202, 214, 215, 219, 230, 236, 272, 290, 290, 318, 345, 349, 381, 387, 398, 472, 515, 539, 542, 553, 581, 587, 614, 632, 632, 634, 681, 696, 736, 768, 790], "q = (1, 0, 0)": [103, 111, 129, 153, 156, 160, 172, 235, 245, 260, 265, 290, 298, 299, 307, 331, 331, 352, 415, 462, 468, 488, 491, 516, 526, 558, 569, 584, 607, 609, 629, 660, 728, 732, 770, 811], "q = (1, 0, 1/2)": [113, 137, 146, 149, 186, 217, 218, 248, 251, 252, 252, 254, 283, 312, 315, 323, 327, 358, 381, 410, 482, 516, 525, 526, 554, 557, 566, 570, 576, 621, 629, 644, 724, 736, 782, 803], "q = (1/2, 1/2, 0)": [120, 134, 147, 153, 162, 173, 183, 215, 223, 231, 254, 286, 292, 300, 318, 322, 389, 394, 423, 426, 450, 472, 508, 530, 537, 551, 572, 609, 626, 641, 656, 680, 712, 751, 759, 819], "q = (1/2, 1/2, 1/2)": [138, 141, 148, 173, 180, 199, 204, 210, 233, 245, 265, 279, 287, 304, 325, 352, 354, 360, 360, 387, 468, 516, 527, 533, 542, 566, 575, 578, 632, 651, 653, 698, 716, 732, 779, 796]}, "dispersion_cm-1": {"(ζ, 0, 0)": {"ζ = 0": [0, 0, 0, 136, 142, 172, 192, 194, 208, 255, 293, 299, 311, 314, 331, 332, 341, 412, 415, 432, 451, 462, 490, 544, 560, 572, 595, 602, 604, 631, 644, 680, 719, 755, 783, 797], "ζ = 1/2*": [88, 112, 154, 162, 172, 173, 206, 207, 220, 235, 260, 281, 297, 300, 321, 328, 385, 389, 416, 431, 447, 491, 494, 534, 540, 558, 586, 604, 621, 633, 651, 669, 725, 748, 761, 825], "ζ = 1": [103, 111, 129, 153, 156, 160, 172, 235, 245, 260, 265, 290, 298, 299, 307, 331, 331, 352, 415, 462, 468, 488, 491, 516, 526, 558, 569, 584, 607, 609, 629, 660, 728, 732, 770, 811]}, "(0, ζ, 0)": {"ζ = 0": [0, 0, 0, 136, 142, 172, 192, 202, 254, 279, 292, 295, 299, 311, 332, 341, 374, 412, 415, 421, 451, 462, 490, 519, 554, 560, 595, 602, 604, 631, 633, 680, 710, 719, 755, 797], "ζ = 1/2*": [65, 94, 123, 147, 165, 177, 184, 190, 224, 256, 274, 295, 297, 307, 317, 345, 354, 369, 417, 450, 464, 465, 487, 518, 544, 551, 573, 588, 603, 632, 659, 660, 713, 728, 765, 808], "ζ = 1": [103, 111, 129, 153, 156, 160, 172, 235, 245, 260, 265, 290, 298, 299, 307, 331, 331, 352, 415, 462, 468, 488, 491, 516, 526, 558, 569, 584, 607, 609, 629, 660, 728, 732, 770, 811]}, "(0, 0, ζ)": {"ζ = 0": [0, 0, 0, 136, 142, 172, 193, 194, 208, 254, 279, 293, 299, 311, 331, 332, 341, 412, 415, 421, 462, 490, 519, 544, 557, 595, 602, 604, 621, 633, 644, 675, 680, 732, 755, 797], "ζ = 1/4*": [58, 62, 124, 135, 158, 161, 198, 213, 223, 243, 262, 276, 291, 316, 325, 327, 359, 386, 405, 409, 481, 491, 522, 542, 566, 583, 596, 608, 629, 632, 640, 679, 687, 733, 762, 794], "ζ = 1/2": [94, 115, 120, 127, 201, 202, 214, 215, 219, 230, 236, 272, 290, 290, 318, 345, 349, 381, 387, 398, 472, 515, 539, 542, 553, 581, 587, 614, 632, 632, 634, 681, 696, 736, 768, 790]}}, "density_of_states": {"bin_width_cm-1": 50, "percent_of_modes": [0, 1, 7, 10, 9, 9, 9, 7, 4, 5, 8, 9, 8, 4, 5, 4, 2]}, "mean_frequency_cm-1": 416, "mean_frequency_by_element_cm-1": {"Mn": 343, "Ga": 228, "Te": 261, "O": 492}, "debye_temperature_of_the_mean_frequency_K": 798, "widest_gap_cm-1": 0, "zero_point_energy_meV_per_atom": 77.4, "vibrational_free_energy_meV_per_atom": {"50 K": 77, "100 K": 77, "200 K": 70, "298 K": 58, "600 K": -15, "1000 K": -165}, "vibrational_entropy_J_per_K_mol_atoms": {"50 K": 0.5, "100 K": 2.8, "200 K": 9.3, "298 K": 15.5, "600 K": 29.8, "1000 K": 41.8}, "isochoric_heat_capacity_J_per_K_mol_atoms": {"50 K": 1.5, "100 K": 5.8, "200 K": 13.2, "298 K": 17.7, "600 K": 22.6, "1000 K": 24.1}, "isochoric_specific_heat_at_298_K_J_per_g_K": 0.472, "mean_on_site_force_constant_N_per_m": {"Mn": 450, "Ga": 269, "Te": 715, "O": 261}, "rms_displacement_along_one_axis_at_298_K_Å": {"Mn": 0.052, "Ga": 0.062, "Te": 0.048, "O": 0.069}, "rms_displacement_along_one_axis_at_0_K_Å": {"Mn": 0.034, "Ga": 0.036, "Te": 0.027, "O": 0.052}, "rms_displacement_by_axis_at_298_K_Å": {"Mn": {"a": 0.051, "b": 0.057, "c": 0.047}, "Ga": {"a": 0.059, "b": 0.074, "c": 0.05}, "Te": {"a": 0.046, "b": 0.053, "c": 0.043}, "O": {"a": 0.07, "b": 0.076, "c": 0.059}}}, "structure": {"cell": {"a": 6.274, "b": 6.585, "c": 5.929}, "sites": [["Mn", "2a", 0, 0, 0], ["Ga", "4l", 0, 0.5, 0.2403], ["Te", "2d", 0, 0, 0.5], ["O", "4g", 0.2985, 0, 0], ["O", "4h", 0.3054, 0, 0.5], ["O", "8n", 0, 0.1883, 0.2505]], "relaxed_in": "r²SCAN+U (U = 1.7 eV on Mn)", "starting_structure": "a calculated one from the Alexandria database"}, "ground_state": {"method": "r²SCAN+U", "program": "dft", "energy_above_hull_meV_per_atom": 32, "magnetic_order": "antiferromagnetic"}, "notes_on_the_results": {"notes": ["The optical frequencies at Γ are without the shift of the longitudinal modes, which takes none above the highest.", "The zone's boundary is listed only where a wave doubles the cell. The softest mode there has 51% of its kinetic energy on Ga, 39% on Te and 10% on O, and moves the atoms mostly along b.", "The spectrum has no gap wider than 6 cm⁻¹.", "The forces are those of its calculated antiferromagnetic order at 0 K."]}, "run_times": {"this_property": ["r²SCAN+U single point, 102 runs (spin-polarised): from 17 s (24 atoms, 128 k-points) to 53 s (48 atoms, 64 k-points) on 16 vCPUs, summing to 62 min.", "PBEsol+U single point (24 atoms, 45 k-points, spin-polarised): 13 s on 4 vCPUs (AMD EPYC).", "PBEsol+U single point (24 atoms, 144 k-points, spin-polarised): 13 s on 16 vCPUs (AMD EPYC).", "PBEsol+U relaxation (24 atoms, 45 k-points, spin-polarised, 7 steps): 14 s on 16 vCPUs (AMD EPYC).", "PBEsol+U single point with band energies, 3 runs (24 atoms, 144 k-points, spin-polarised): from 10 s (bands at 10 k-points) to 25 s (bands at 96 k-points) on 16 vCPUs (AMD EPYC), summing to 46 s.", "PBEsol+U DFPT permittivity and Born charges with their ground state (24 atoms, 120 k-points, further k-points of its own for the field's response, spin-polarised): 87 s on 16 vCPUs (AMD EPYC).", "phonopy, phonon spectrum and thermal properties from given force constants (12 atoms): 4 s on 4 vCPUs (AMD EPYC).", "phonopy, phonon density of states from given force constants (12 atoms): 2 s on 4 vCPUs (AMD EPYC).", "phonopy, phonon dispersion from given force constants (12 atoms): 2 s on 4 vCPUs (AMD EPYC).", "Together these used 17 vCPU-hours."]}}